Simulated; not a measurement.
{"film": "amorphous InGaZnO₄", "defect": "one added H", "series": "Added H atoms in amorphous InGaZnO₄, from site to site", "method": "Plane-wave PAW DFT in our DFT code, at the one k-point (¼, ¼, ¼) and at the film's own fixed lattice. r²SCAN found the structures, with the middle of a smooth cutoff at 330 eV in the searches and then at 540 eV. HSE06, DD-PBE0 and HISS are single points at those structures, at 510 eV. DD-PBE0 has 1/ε∞ = 0.276 of exact exchange, by the film's calculated ε∞, and HISS is a double range-separated hybrid. An even number of electrons was relaxed without spin, and then tested for a lower magnetic state in r²SCAN, but in the hybrids only at saddles with a narrow gap. \"HSE06, relaxed\" is no single point, but has each structure converged again in HSE06. At each charge DFT relaxed starting structures about the site, and for a full shell that stayed there a learned potential proposed more. The lowest form at the site was taken, which needn't be the lowest in the cell. Where hops were searched, it then settled, step by step, into any lower minimum that it reaches with its electrons kept, either over less than 0.2 eV or, if that minimum is no hop away, by a way no higher than its lowest hop. Values are for the settled form unless they say otherwise. H was searched throughout one sphere, of radius 3.5 Å about an O, so its forms lie at different places. At +1 it's a hydroxyl. At −1 it was searched as H⁻ on metal, and separately as a hydroxyl beside two electrons that metals trap within 4.2 Å of the H, and a level takes the lower of those in each method unless it says otherwise. That second search mostly began by drawing two metals together as the O between them made way. It had no learned potential, hops or settling, so how fast its form arises is unknown, and charge 0 wasn't started from it. A formation energy has the Fermi level at the conduction edge, counts O from ½O₂ and H from ½H₂ at rest, and has Kumagai and Oba's correction for a charge's images. A level (q/q′) is the Fermi level at which those charges tie. Levels are counted from the same method's conduction edge in the perfect cell, with its atoms at rest, so a negative one is in the gap and a positive one in the band. That edge is at Γ, from a 2×2×2 mesh. Electrons that spread over more than a quarter of the atoms are the band's, and give no value. Atoms' shares and charges, lengths and harmonic wavenumbers are r²SCAN's. A free energy adds the ideal gas and three modes for each atom that comes or goes, and no other change in the film's vibrations or edges. To see whether the glass itself had relaxed, each full shell's form was undone, with any missing O put back in the best of up to 25 holes. A form one hop away wasn't, and may include such a gain. It's the end of one of the lowest few hops, and others may end lower. In, Ga and Zn count as bonded to O within 2.65, 2.35 and 2.5 Å, and to H within 2.45, 2.2 and 2.25. A bond to O is broken or made if it passes that by 0.15 Å on both sides. Coordinates are in Å from the O, the vacant site, the H or the middle of two H.", "film's_making": "The film is modelled by 8 cubic, periodic and stoichiometric cells of 168 atoms, with no surface and no hydrogen of their own. A learned potential cooled each from a melt, at 10 K/ps from 1,900 to 700 K, at no pressure. r²SCAN relaxed the cells to zero pressure, though a cube keeps a shear stress of about 1 GPa, and aged them: it put a vacancy (neutral, and +2) or a proton at each O, or a hydride beside each metal atom, relaxed, undid that and relaxed again, and kept any form that was over 0.04 eV lower with no O–O or metal–metal bond. A wider search can still find lower ones. A sputtered or ALD film isn't made so, and its structure may differ.", "known_errors": "At 34 sites r²SCAN's search was repeated with twice the effort and another seed. Of their 60 forms, 49 kept their energy within 0.05 eV. Seven came out lower, by up to 0.4 eV (about 30% of r²SCAN's gap), and four higher, by up to 0.75. Forms in five compositions were relaxed again in cells eight times as large, in r²SCAN at the lower cutoff and with no new search. Some bare vacancies then gave their electrons to the band, and fell by 0.4 to 1.5 eV (30% of r²SCAN's gap or more), so the small cell can hold forms that a film wouldn't. They were all three neutral ones whose filled level lay within 0.3 eV of the conduction edge, three of 13 from there to 0.7, and seven of nine at +1 within 0.6, but none of 13 deeper forms. With electrons kept at the defect, 39 levels moved by 0.05 eV (root mean square; 4% of that gap), and 81 formation energies by 0.06, but 20 others, in which more than five atoms move over 0.5 Å, by 0.18 (15%). At the same structures, 16 r²SCAN levels differed in VASP by 0.04 eV, and 40 formation energies by 0.07 (root mean squares; 3 and 5% of the gap). From each method's conduction edge, 29 levels lay on average 0.57 eV higher in r²SCAN than in the RPA with G₀W₀'s edge, and 0.40 higher in HSE06 (19 and 14% of G₀W₀'s gap). DD-PBE0's and HISS's differed from the RPA's by 2 and 5% of it (root mean squares), though their gaps are 17% wider. Those tests were made before the hydroxyl was searched at −1. With about twice the starts its energy stayed within 0.05 eV at 17 of 24 sites, fell at six, by up to 0.3 eV (about 25% of r²SCAN's gap), and rose at one, by 0.4. A site then also starts from the whole cell's other minima, which lowered about one in eight, by a median of 0.3 eV and up to 1.2. Others may be missed by as much. In cells eight times as large, 20 forms with two electrons trapped beside one H were relaxed again too. Five of the nine whose filled level lay over r²SCAN's conduction edge or within 0.3 eV of it gave them to the band, but none of 11 deeper ones. With their electrons kept, their levels moved by 0.05 eV (root mean square; 3% of r²SCAN's gap). With the hydroxyl, 13 r²SCAN levels differed in VASP by 0.02 eV (2% of the gap), and 11 lay on average 0.57 eV over the RPA's, HSE06's 0.36 over, DD-PBE0's 0.04 under and HISS's 0.06 over (19, 12, 1 and 2% of G₀W₀'s gap). The correction for images puts its whole charge at the H, which by a model of two point charges lowers its level by about 0.02 eV.", "lab_check": "We found no measured thermodynamic level or formation energy of this defect in an amorphous film, so those and their trends with composition are unchecked. r²SCAN and HSE06 make H a shallow donor in crystalline ZnO, In₂O₃ and β-Ga₂O₃, as H or muonium is observed to be, while DD-PBE0 and HISS put its (+1/−1) level 0.3 eV under β-Ga₂O₃'s conduction edge. In dense amorphous InGaZnO₄ each method makes the lowest H⁺ stabler than the lowest H⁻ up to the conduction edge, in all eight cells, and in HSE06 no neutral atom was stable at any of 58 sites, as measured carriers and muons imply. A hydroxyl beside two trapped electrons, which was searched after that check, is stabler than the cell's lowest H⁺ at the edge in one of them in DD-PBE0 and HISS, and in none in r²SCAN or HSE06. With no bar set, H⁻'s filled level there (at the 50 or so sites where it stood out from the valence band) was on average 27% shallower in HSE06 than a measured state that grows with H but may be OH's, and 3 to 6% deeper in HISS and DD-PBE0. Five of hydrogen's harmonic wavenumbers in crystalline ZnO and In₂O₃ were 5.3% from measured ones in r²SCAN (root mean square, with the stretches' anharmonicity taken out), which just misses our bar of 5%. HSE06's gap of amorphous InGaZnO₄ is 21% under measured ones, and DD-PBE0's and HISS's are 8 to 9% over.", "cell": {"atoms": "In24 Ga24 Zn24 O96", "side_Å": 12.93, "film's_density_g/cm³": 5.84}, "site": "cell 1, site 119, an O that was chosen at random, apart from its cell's others", "cell's_gap_eV": {"r²SCAN": 1.29, "HSE06": 2.4, "DD-PBE0": 3.35, "HISS": 3.29, "HSE06, relaxed": 2.44}, "calculated_static_permittivity_in_the_correction": 13.1, "charges": [{"charge": "+1", "starting_structures": "57, of which 13 went to another place or bonding", "hydrogen_is": "a hydroxyl", "hydrogen": [{"nearest_O_Å": 0.972, "next_O_Å": 1.91, "between_those_O_Å": 2.74, "nearest_O's_metals": "Zn at 1.94 Å (4 O), In at 2.09 Å (5 O)", "Bader_charge_e": 0.61}], "from_the_chosen_site_Å": 3.01, "film's_change": {"furthest_move": "Zn by 0.81 Å", "move_over_0.5_Å": "1 Zn, 1 Ga and 1 O", "bonds_broken": "2 In–O, 2 Ga–O and 1 Zn–O", "bonds_made": "1 In–O, 1 Ga–O and 1 Zn–O"}, "atoms_within_3.5_Å_xyz": "H 0.00 0.00 0.00; O 0.74 -0.63 -0.05; O -1.62 0.37 0.94; In 0.21 -2.32 1.08; Ga -0.75 0.37 2.56; O -1.40 -0.78 -2.18; Zn 2.61 -0.54 0.45; Zn 1.08 2.18 -1.48; O 1.53 0.60 -2.34; O 0.77 1.42 2.53; Ga 0.22 -0.51 -2.97; O -1.72 -2.49 0.26; Ga -2.83 -1.07 0.70; O -0.57 2.98 -1.00; O -0.28 -1.38 2.94; Zn -2.26 2.23 0.79", "H's_wavenumbers_cm⁻¹": [3586, 886, 689], "formation_energy_eV": {"r²SCAN": -0.93, "HSE06": -0.81, "DD-PBE0": -0.43, "HISS": -0.57, "HSE06, relaxed": -0.78}, "of_which_the_images'_correction_in_r²SCAN_eV": 0.09, "a_lower_form_one_hop_away": {"hop": "the proton moves to another O", "barrier_in_r²SCAN_eV": 0.73, "formation_energy_eV": {"r²SCAN": -0.97, "HSE06": -0.71, "DD-PBE0": -0.31, "HISS": -0.25, "HSE06, relaxed": -0.68}}}, {"charge": "0", "searched_without": "any start from the hydroxyl beside trapped electrons, which with one electron may be a form too, and the lowest", "starting_structures": "2, of which 2 gave electrons to the conduction band", "no_form": "r²SCAN found none here, and the hybrids weren't tried."}, {"charge": "−1", "searched_as": "H⁻ on metal", "starting_structures": "45, of which 11 went to another place or bonding and 8 gave electrons to the conduction band", "hydrogen_is": "H on metal", "hydrogen": [{"nearest_O_Å": 2.245, "its_metals": "In at 1.77 Å (4 O), In at 2.35 Å (5 O)", "Bader_charge_e": -0.4}], "from_the_chosen_site_Å": 2.65, "film's_change": {"furthest_move": "O by 1.38 Å", "move_over_0.5_Å": "5 O, 1 Ga, 2 Zn and 1 In", "bonds_broken": "2 In–O, 2 Ga–O and 2 Zn–O", "bonds_made": "2 In–O, 3 Ga–O and 3 Zn–O"}, "atoms_within_3.5_Å_xyz": "H 0.00 0.00 0.00; In -0.34 0.56 1.64; O -0.36 0.24 -2.20; In -2.07 -0.28 -1.08; O 1.49 -2.15 -0.63; O -2.44 0.02 1.19; O 1.69 0.08 2.16; In 2.64 -0.80 0.45; O -0.28 -2.16 1.78; Ga -0.04 -2.84 0.01; O -2.05 1.82 -0.95; O -1.76 -2.37 -0.63; Ga -0.65 2.19 -2.09; O 0.27 2.66 1.61; Zn 2.15 1.94 1.62; O 0.79 3.02 -1.31; O 3.23 1.21 0.14", "H's_wavenumbers_cm⁻¹": [1657, 745, 570], "highest_filled_Kohn–Sham_level_with_over_8%_on_H,_where_near_or_over_the_valence_edge_eV": {"r²SCAN": -1.0, "HSE06": -1.92, "DD-PBE0": -2.84, "HISS": -2.73, "HSE06, relaxed": -1.98}, "formation_energy_eV": {"r²SCAN": 1.13, "HSE06": 0.96, "DD-PBE0": 0.54, "HISS": 0.6, "HSE06, relaxed": 0.94}, "of_which_the_images'_correction_in_r²SCAN_eV": 0.1}, {"charge": "−1", "searched_as": "a hydroxyl beside two trapped electrons", "starting_structures": "104, of which 24 went to another place or bonding, 48 gave electrons to the conduction band and 4 trapped their charge elsewhere in the film. The structure given was relaxed from a minimum of another search in this cell", "hydrogen_is": "a hydroxyl", "hydrogen": [{"nearest_O_Å": 0.981, "next_O_Å": 1.92, "between_those_O_Å": 2.89, "nearest_O's_metals": "In at 2.19 Å (6 O), In at 2.27 Å (5 O)", "Bader_charge_e": 0.59}], "trapped_electrons": {"of_the_highest_filled_level": "In with 2 O has 41% (and gains 1.03 e)"}, "from_the_chosen_site_Å": 3.3, "film's_change": {"furthest_move": "Ga by 1.52 Å", "move_over_0.5_Å": "1 Ga, 11 O, 3 In and 3 Zn", "bonds_broken": "5 In–O, 4 Ga–O and 3 Zn–O", "bonds_made": "6 In–O, 3 Ga–O and 4 Zn–O"}, "atoms_within_3.5_Å_xyz": "H 0.00 0.00 0.00; O -0.16 -0.95 0.18; O 0.59 1.72 -0.62; Ga -0.92 1.57 -1.62; O -2.24 0.67 -0.72; In -0.47 -0.77 2.34; O 0.08 1.40 2.18; In -2.30 -1.38 -0.45; In 2.49 0.99 -1.18; In 0.63 -2.11 -2.18; Zn 0.23 2.98 0.89; Zn 2.01 0.78 2.30; O 3.06 0.14 0.76; O 2.50 -1.03 -1.71; In 2.48 -1.88 0.78; O 1.54 -1.13 2.61; O -2.53 -1.12 1.77; O -0.18 1.17 -3.24", "H's_wavenumbers_cm⁻¹": [3422, 1022, 829], "trapped_electrons'_Kohn–Sham_level_eV": {"r²SCAN": -0.39, "HSE06": -0.93, "DD-PBE0": -1.75, "HISS": -1.35, "HSE06, relaxed": -1.04}, "formation_energy_eV": {"r²SCAN": 0.22, "HSE06": 0.02, "DD-PBE0": -0.38, "HISS": -0.21, "HSE06, relaxed": -0.02}, "of_which_the_images'_correction_in_r²SCAN_eV": 0.06, "relaxed_at_+1,_in_r²SCAN_at_the_lower_cutoff": {"over_the_form_given_at_+1_eV": 0.71, "film's_furthest_atom_from_its_first_place_Å": 1.52}}], "level_(+1/−1)_from_the_conduction_edge_eV": {"r²SCAN": 0.58, "HSE06": 0.41, "DD-PBE0": 0.03, "HISS": 0.18, "HSE06, relaxed": 0.38}, "that_level_with_each_form_at_−1_eV": {"searched as H⁻ on metal": {"r²SCAN": 1.03, "HSE06": 0.89, "DD-PBE0": 0.49, "HISS": 0.59, "HSE06, relaxed": 0.86}, "searched as a hydroxyl beside two trapped electrons": {"r²SCAN": 0.58, "HSE06": 0.41, "DD-PBE0": 0.03, "HISS": 0.18, "HSE06, relaxed": 0.38}}, "that_level_with_the_lower_forms_one_hop_away_eV": {"r²SCAN": 0.6, "HSE06": 0.37, "DD-PBE0": -0.03, "HISS": 0.02, "HSE06, relaxed": 0.33}, "stable_charge_at_the_conduction_edge,_before_any_hop": {"r²SCAN": "+1", "HSE06": "+1", "DD-PBE0": "+1", "HISS": "+1", "HSE06, relaxed": "+1"}, "those_methods_agree_on_it": true, "notes": ["In the first form at −1, the film doesn't go back once the defect is undone, but in r²SCAN stays 0.21 eV over where it began.", "In DD-PBE0, the other charge is the stable one after that hop.", "In the second form at −1, the film doesn't go back once the defect is undone, but in r²SCAN stays 0.63 eV over where it began."], "note_on_the_runs": "A run of rough relaxations has up to four, with the time of all and the steps of the longest.", "run_times": ["rough r²SCAN relaxations of a search, in our DFT code, 60 runs (168 to 169 atoms): 51 to 2,123 s each on 4 vCPUs (AMD EPYC, AMD EPYC 9755, Intel Xeon).", "relaxations with a learned potential, and not DFT, 2 runs (169 atoms): 6 to 8 s each on one shared H100.", "rough r²SCAN relaxations of a search, in our DFT code, 4 runs (168 to 169 atoms): 37 to 106 s each on 8 vCPUs (AMD EPYC).", "r²SCAN relaxation and single point, in our DFT code, 7 runs (168 to 169 atoms): 158 to 321 s each on 8 vCPUs (AMD EPYC, AMD EPYC 9755, Intel Xeon).", "single points in HSE06, DD-PBE0, HISS, with the search for lower states, in our DFT code, 2 runs (168 to 169 atoms): 60 to 67 s each on one H200.", "HSE06 relaxation and single point, in our DFT code, 2 runs (168 to 169 atoms): 20 to 24 s each on one H200.", "r²SCAN force constants by finite differences, in our DFT code, 3 runs (169 atoms): 330 to 605 s each on 8 vCPUs (AMD EPYC, AMD EPYC 9755).", "single points in HSE06, DD-PBE0, HISS, with the search for lower states, in our DFT code, 2 runs (169 atoms): 39 to 40 s each on one H100.", "HSE06 relaxation and single point, in our DFT code, 2 runs (169 atoms): 22 to 26 s each on one H100.", "the molecule H₂ in each method, in our DFT code (2 atoms): 114 s on 8 vCPUs (AMD EPYC).", "single points in r²SCAN, HSE06, DD-PBE0, HISS, with the search for lower states, in our DFT code (168 atoms): 117 s on one H200.", "single points in HSE06, with the search for lower states, in our DFT code (168 atoms): 53 s on one H200."]}